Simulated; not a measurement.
{"formula": "HfFeAs", "space_group": "Pnma", "property": "magnetocrystalline anisotropy and orbital moments", "method": {"name": "r²SCAN with spin–orbit coupling, in the projected form, by second variation, summed by tetrahedra, without the spins' canting", "program": "dft", "known_error": "On 20 ferromagnetic metals in our tests, given their measured structures and orders, it had the measured easy direction for 16 and the anisotropy constant within a factor of two for 10, but another order can reverse its sign. r²SCAN has no unique form for spins that can tilt. On 60 random magnets with small cells, in the DFT code but with smearing, older PAW data and coarser k-meshes, the spin–orbit part in its multicollinear form, which we trust less, differed from the projected form's by a median of 21%, and had the other sign for 6."}, "notes": ["With so heavy an element, second variation can be a third off a self-consistent result.", "The anisotropy is for 0 K, and includes the dipolar energy. We haven't tested the orbital moments against measurements.", "The remaining notes are on the crystal's structure and ground state.", "r²SCAN puts the magnetic metals Cr, Fe and Co too low in energy beside many of their compounds, so one that has been made can seem unstable, most of all where that element is among its competing phases.", "r²SCAN can give a metal moments that are too large, or that the real one lacks, and can choose the wrong order."], "structure": {"cell": {"a": 6.539, "b": 3.659, "c": 7.776}, "sites": [["Hf", "4c", 0.0383, 0.25, 0.17], ["Fe", "4c", 0.1308, 0.25, 0.5622], ["As", "4c", 0.2618, 0.25, 0.8695]], "relaxed_in": "r²SCAN", "starting_structure": "a calculated one from the Materials Project"}, "values": {"anisotropy_constant_MJ_per_m3": 2.76, "anisotropy_energy_meV_per_magnetic_atom": 0.8, "easy_axis": "b", "hard_axis": "c", "direction_is_clear_of_the_k_point_error": true, "orbital_moments_μB": {"spins along b": {"Hf": -0.013, "Fe": 0.119}, "spins along a": {"Hf": -0.012, "Fe": 0.109}}}, "ground_state": {"method": "r²SCAN", "program": "dft", "energy_above_hull_meV_per_atom": 103, "magnetic_order": "antiferromagnetic"}, "notes_on_the_results": {"notes": ["In the calculated order, spins are parallel out to 3.66 Å, and opposed in all of the Fe–Fe pairs at 4.38 Å and in all at 4.57 Å. The real crystal's pattern can be another.", "Spin–orbit coupling is added to the collinear state by second variation. In r²SCAN the spin moments within atomic spheres are Fe ±2.47 μB.", "The easiest direction is b. Spins along a cost 0.80 meV per magnetic atom more, and along c, the hardest, 0.91. The barrier between the first two is K = 2.76 MJ/m³, to within about 0.23 from the k-points and how they are summed.", "In meV per magnetic atom, the energy along a less that along b is made of +0.65 from spin–orbit coupling in second variation with smearing, +0.13 from removing the smearing and +0.02 from the dipolar fields between the atoms (without a sample's shape). Half the change in each element's spin–orbit energy is Hf +0.59, Fe −0.04, As +0.07. That splits what two elements cause together equally between them, and would add up to the first part if second order were exact.", "Orbital moments are means over a site's atoms, projected on orthogonalised (Löwdin) atomic orbitals, in second variation, and positive where parallel to the atom's spin.", "The dipolar part is summed over the spin density of the run without spin–orbit coupling. It leaves out each atom's field on itself, taking an atom to be all the points that lie nearest to it.", "In its projected form, r²SCAN sees the spin density only along the direction that is being tested, so a tilt of the spins away from that direction has no exchange field. Symmetry lets the spins cant when they lie along some of these directions. The projected form leaves out the energy of that canting, which can exceed the whole anisotropy, and reverse its sign.", "The finest k-mesh has 6,750 points. The directions' energies are summed on it by tetrahedra, which have no smearing but converge more slowly with the k-mesh. The density, the spin and orbital moments and the elements' shares have a Gaussian smearing of 0.1 eV. The PAW data and the cutoff, of 561 eV, are the defaults of the DFT code.", "The remaining notes are on the crystal's structure and ground state.", "Another structure of this formula, one built by analogy with a form of HfRuAs, in space group P-62m, lies 21 meV per atom below the crystal."]}, "run_times": {"this_property": ["r²SCAN single point (12 atoms, 250 k-points, spin-polarised): 85 s on 8 vCPUs (Intel Xeon).", "NumPy and SciPy, dipolar sum over the spin density: 8 s on 8 vCPUs (Intel Xeon).", "r²SCAN single point with force-theorem magnetic anisotropy, continued from the converged state, 2 runs (12 atoms, 250 k-points, spin-polarised): 16 min (2,000-point k-mesh for the non-self-consistent bands) and 48 min (6,750-point k-mesh for the non-self-consistent bands) on 8 vCPUs (Intel Xeon).", "Together these used 8.7 vCPU-hours."]}}